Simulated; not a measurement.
{"formula": "Ti2CoZn2", "space_group": "I4/mmm", "property": "optical response and colour of a metal", "method": {"name": "r²SCAN", "program": "dft", "known_error": "In our tests on 21 metals, its reflectance near 633 nm missed the measured one by 4 percentage points in the median, but by 19 to 28 in copper, TiN and AuAl₂, and in an earlier test by 38 in VN."}, "notes": ["The spectrum is that of independent particles, without local fields or spin–orbit coupling. The free electrons' damping isn't calculated, but taken as 0.1 eV. The transitions between bands are smeared by 0.1 eV, and their lifetimes, which would smooth peaks and dips, are left out.", "A reflectance is a flat surface's at normal incidence, and the colour is that of its mirror reflection in daylight. They and ε are means over polarisations. The film is free-standing and has that mean ε, and the sunlight is AM1.5G. The sphere is far smaller than the wavelength, and a value for a range is a mean over photon energy. The dip is the lowest clear local minimum from 390 to 750 nm, and its place is only rough.", "These are the figures of the magnetic order that is given, and can change much with that order. The plasma energy and colour can be far off if the moments are false. Its magnetic order, with its orbitals, has less symmetry than the structure, and so adds to any difference between polarisations. Domains, or warmth, would average that part out.", "The lowest plasmon is taken as the first energy at which ε₁ rises through zero with an ε₂ under 2, or under 5 if that zero is sharp. The strongest peak of energy loss can lie far higher. Over 8 eV ε₁ often grazes zero, so the plasmon can be many eV wide, and another zero could have counted. Its energy hasn't been tested against measurement.", "The remaining notes are on the crystal's structure and ground state.", "r²SCAN puts the magnetic metals Cr, Fe and Co too low in energy beside many of their compounds, so one that has been made can seem unstable, most of all where that element is among its competing phases.", "r²SCAN can give a metal moments that are too large, or that the real one lacks, and can choose the wrong order."], "caution": "The crystal's structure or ground state is in some doubt; see the notes after the results.", "structure": {"cell": {"a": 2.897, "c": 17.085}, "sites": [["Ti", "4e", 0, 0, 0.4084], ["Co", "2a", 0, 0, 0], ["Zn", "4e", 0, 0, 0.2028]], "relaxed_in": "r²SCAN", "starting_structure": "a calculated one from the Alexandria database"}, "values": {"unscreened_plasma_energy_of_free_electrons_eV": 3.2, "polarisation_of_plasmon_and_onset": "across c", "lowest_plasmon_eV": 14.86, "interband_onset_eV": null, "reflectance_percent": {"450 nm": 51, "550 nm": 53, "633 nm": 54, "650 nm": 54}, "permittivity_at_633_nm": {"ε1": 3.4, "ε2": 23}, "dip_in_reflectance": {"wavelength_nm": 450, "reflectance_percent": 51}, "interband_ε2": {"0.5 eV": 49, "0.75 eV": 41, "1 eV": 35, "1.25 eV": 31, "1.5 eV": 25, "2 eV": 22, "3 eV": 19, "5 eV": 8.8}, "colour_CIELAB": {"L*": 78, "a*": 0, "b*": 2, "C*": 2}, "sunlight_absorbed_by_an_opaque_piece_percent": 44, "daylight_through_a_10_nm_film_percent": 21, "width_of_hyperbolic_range_eV": null, "absorption_of_a_small_sphere_in_water_um2_per_um3": {"400 to 700 nm": 12, "700 to 1350 nm": 4.8}, "mean_interband_ε2_from_800_to_2500_nm": 35}, "ground_state": {"method": "r²SCAN", "program": "dft", "energy_above_hull_meV_per_atom": 117, "magnetic_order": "ferrimagnetic"}, "notes_on_the_results": {"notes": ["The free electrons' plasma energy is 3.20 eV (3.6 across c and 2.0 along c). The plasmon is given for light polarised across c, where the crystal conducts best. That polarisation's ε₁ first rises through zero at 0.98 eV, but with an ε₂ of 31 that is too damped to count as a plasmon. The lowest zero that is sharp, or has little loss, is the plasmon at 14.86 eV.", "For light polarised across c, the ε₂ of the transitions between bands is already over 1 at 0.3 eV, the lowest energy that is looked at, so no onset is given. A clear window, in which it stays under 1 just above the plasmon, is looked for only where the plasmon lies under 5 eV.", "At 633 nm, depending on the polarisation, it reflects 52% across c and 58% along c, a contrast of 7 points by the unrounded values.", "The absorption of a small sphere of it in water has no strong, clear peak between 0.5 and 5 eV, but rises to 58 μm² per μm³ by 5 eV. The sphere's plasmon needs ε₁ near −3.5 and a small ε₂.", "From 0.3 eV, the lowest energy that is looked at, to 1.08 eV, ε₁ is negative for one polarisation and positive for another, and that is the widest of several such stretches. But to count as hyperbolic it has to be larger in size than ε₂ in both, and no such range is 0.05 eV wide. Within that stretch it comes nearest at 0.56 eV, where ε is −31 + 46i across c and 27 + 59i along c.", "The order of its spins splits polarisations that the structure makes alike, so its contrast between polarisations and any hyperbolic range may owe something to that order, and aren't given as values.", "The remaining notes are on the crystal's structure and ground state.", "In its magnetic order, a distortion strains the crystal by up to 1.0% and shifts atoms by up to 0.03 Å, which is averaged out in the structure that is given."]}, "run_times": {"this_property": ["r²SCAN single point with independent-particle optics (10 atoms, 720 k-points, 142 bands, k·p interpolation between the k-points, spin-polarised): 3.5 min on 16 vCPUs (Intel Xeon)."]}}